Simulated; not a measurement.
{"formula": "Mo3Ru2N", "space_group": "P4_132", "property": "Mössbauer parameters", "of": {"nucleus": "99Ru"}, "method": {"name": "r²SCAN", "program": "dft", "known_error": "In our tests its isomer shifts missed 11 measured ones by 0.06 mm/s on average, of a range of 1.9."}, "notes": ["The parameters are for atoms at rest. Velocities are for the γ ray of 89.4 keV. The coupling is eQVzz, for the excited level's tabulated quadrupole moment Q of +231 mb (Stone, IAEA, INDC(NDS)-0833, 2021).", "The isomer shift is against Ru metal, from the density at the nucleus by a straight line that is fitted to the measured shifts of 11 sites. Four of those are complex ions, which we calculated in salts of our own choice. We haven't compared this nucleus's calculated couplings with measured ones."], "values": {"sites": {"Ru": {"isomer_shift_mm_per_s": 0.11, "quadrupole_coupling_mm_per_s": -0.07, "Vzz_1e21_V_per_m2": -0.92, "asymmetry": 0, "Vzz_axis": "along ⟨111⟩"}}}, "structure": {"cell": {"a": 6.794}, "sites": [["Mo", "12d", 0.125, 0.2061, 0.4561], ["Ru", "8c", 0.0667, 0.0667, 0.0667], ["N", "4a", 0.375, 0.375, 0.375]], "relaxed_in": "r²SCAN", "starting_structure": "a calculated one from the Alexandria database"}, "ground_state": {"method": "r²SCAN", "program": "dft", "energy_above_hull_meV_per_atom": 31, "magnetic_order": "none"}, "notes_on_the_results": {"notes": ["By Löwdin's projections, Ru's d orbitals hold 7.19 electrons, and dxy + dx²−y² − (dxz + dyz)/2 − dz² is −0.04, with z along the axis of Vzz. These counts move charge from anions to cations, so they compare only between sites with like neighbours, and to about 0.03 electron. A positive imbalance makes Vzz more positive, but uneven p orbitals, which aren't counted, often outweigh it."]}, "run_times": {"this_property": ["r²SCAN single point with electric field gradients (24 atoms, 686 k-points): 33 s on 16 vCPUs (Intel Xeon).", "r²SCAN single point with electric field gradients (24 atoms, 250 k-points): 64 s on 4 vCPUs (Intel Xeon).", "r²SCAN single point (24 atoms, 250 k-points): 54 s on 4 vCPUs (Intel Xeon).", "Together these used 17 vCPU-minutes."]}}